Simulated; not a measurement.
{"property": "binding of a point defect to a dislocation", "host": "ZnO", "host_structure": "wurtzite", "dislocation": "threading edge (a-type) dislocation", "burgers_vector": "1/3⟨11-20⟩, 3.24 Å long", "line": "[0001]", "glide_plane": "{1-100}", "form": "8 ring (rings as seen along the line)", "defect": "Sn in place of Zn", "series": ["Substitutes for Zn, and its vacancy, at the threading edge (a-type) dislocation (8 ring) in ZnO, by defect", "Sn in place of Zn at the dislocations of ZnO, by dislocation"], "definition": "The defect's energy in the perfect crystal less that at its best place found at the core, each over the same cell without it, so that a positive value means attraction. The defect is defined by the atoms added and removed, and may take any shape. The main value has the Fermi level at the middle of each method's own gap, and on each side the charge that HSE06 makes stable there, among those found. The cores' own bands keep their filling.", "cell": "A periodic cell of 680 atoms, 10.4 Å long along the line, has two straight dislocations of opposite sign. Each lies 18 Å from the nearest other, and the cell was strained to cancel its mean stress, except along the line. One dislocation takes the defect.", "method": "Plane-wave PAW DFT in our DFT code, at 0 K, with no vibrations or spin–orbit coupling. Every run has a cutoff of 330 eV (the middle of its fade, and below the program's default for many elements) and Gaussian smearing of 0.01 eV. r²SCAN relaxed the structures, at its own lattice. The values in HSE06 and a dielectric-dependent r²SCAN hybrid (23.0% exact exchange, which is 1/ε∞ in r²SCAN) are single points on those. Each supercell's energy follows our DFT code's search for lower electronic states, magnetic ones included. The reference is a perfect supercell of 672 atoms with the same length along the line. Forces are under 0.02 eV/Å, at the k-point (¼, ¼, ¼). Charged cells have Kumagai and Oba's correction, with r²SCAN's static permittivity (a mean of 9.1), and the two cells are aligned by the potential at the atoms farthest from the cores. A charge counts only where our own test finds its carriers bound to the defect, and not spread through the cell or along a core. A carrier that only a hybrid's own relaxation would trap is missed.", "search": "At the core the learned potential PET-MAD made 62 relaxations, from unlike sites and from random leaps. At each charge of the main search another learned potential relaxed 42 starts. DFT relaxed 21 structures: the lowest of those and some sites picked for their strain or bonding, and at other charges its own lowest and some with a bond opened. The perfect crystal was searched likewise, with 8 in DFT.", "known_errors": "This kind of calculation missed its small check against measurements. In Si, r²SCAN binds neutral O 44% and neutral B 90% more strongly than measured, and neutral Au 53% more weakly, though measurements average over sites. A weaker check of sites, mostly against images of nitride alloys, passed with 9 of 10: in eight cases in GaN, AlN and diamond (four from one experiment) r²SCAN puts the solute on the observed side of the core, as its size alone would, and in GaN it picks the dislocation that gathers more Al, but not the one that gathers more Mg. Binding energies in other hosts, and the charge levels, are unchecked. In 15 repeats, a cell with 1.8 times the atoms changed r²SCAN's binding by 0.025 eV (3%) on average, and by up to 0.08 eV (20%) for a charged dopant in GaAs. In 5, a longer line changed it by 0.016 eV (1%) on average. In 29 random cases, two searches from different seeds, one twice as wide and neither with exchanges of atoms, gave main values within 0.05 eV in 25. For a vacancy and an interstitial in SiC they differed by 0.6 and 0.7 eV (19 and 66%). In 6 cases the energy at some charge differed by over 0.1 eV, so the other charges and the levels are less sure. On 67 bindings in 14 semiconductors, r²SCAN in VASP differed by 0.024 eV (2%) on average, and at most by 0.18 eV (43%), for Cu in InP. That leaves out five in which VASP ended in another spin state, and those in which it gave no value. In 58 tests of r²SCAN, PBEsol and RPBE on small cells, these settings gave forces within 0.5% of those at 600 eV with the default cores.", "charge": {"at_the_core": 2, "in_the_perfect_crystal": 2}, "binding_energy_eV": {"r²SCAN": 1.1, "HSE06": 1.14, "dielectric-dependent r²SCAN hybrid": 1.17}, "agreement": "All find attraction. They span 0.07 eV, or 6% of their mean size.", "by_charge": {"+2": {"r²SCAN at the core": "5 O at 2.03–2.12 Å, 0.0 μB", "r²SCAN in the perfect crystal": "4 O at 1.97–1.99 Å, 0.0 μB", "binding_eV": {"r²SCAN": 1.1, "HSE06": 1.14}}, "+1": {"r²SCAN at the core": "4 O at 2.06–2.17 Å, 1.0 μB, and metastable, as freeing carriers to a band gains 0.42 eV", "r²SCAN in the perfect crystal": "4 O at 2.01–2.02 Å, 1.0 μB"}, "0": {"r²SCAN at the core": "3 O at 2.02–2.13 Å, 0.0 μB", "r²SCAN in the perfect crystal": "4 O at 2.03–2.04 Å, 0.0 μB, and metastable, as freeing carriers to a band gains 0.22 eV"}, "−2": {"r²SCAN at the core": "leaves electrons in a band", "r²SCAN in the perfect crystal": "leaves electrons in a band"}}, "charge_levels": {"about": "Transitions between the charges that count, in eV above the perfect crystal's valence edge, so with no shallow, hydrogen-like ones. HSE06 has only the charges that r²SCAN makes stable in or near its gap, at the core or in the crystal. The core's are given only within the window in which the clean core stays neutral, as judged by the clean array's bands and by opening or forming a bond to trap two carriers, with like trials of one.", "r²SCAN": {"crystal's_gap": 1.26, "in_the_perfect_crystal": "none found", "window": [0.18, 1.19], "at_the_core": {"+2/0": 1.13}, "binding_eV_with_the_Fermi_level_at_the_window's_ends": [1.1, 1.22]}, "HSE06": {"crystal's_gap": 2.54, "in_the_perfect_crystal": {"+2/+1": 2.29}, "window": [0.21, 2.45], "at_the_core": {"+2/0": 1.99}, "binding_eV_with_the_Fermi_level_at_the_window's_ends": [1.14, 1.89]}}, "by_place": {"about": "r²SCAN's binding at each unlike place that it relaxed, with the charge 0 there and in the perfect crystal. It leaves out 6 where the defect didn't hold that charge or the other dislocation changed, which may be lower.", "columns": ["x from the core's middle (Å)", "y", "the clean site's volume (% over the crystal's)", "nearest atoms", "binding (eV)"], "rows": [[3.4, 2.5, 1.9, "3 O at 2.02–2.13 Å", 1.58], [2.6, 0.4, -3.6, "4 O at 2.09–2.27 Å", 1.42], [-0.2, 2.3, 6.0, "4 O at 2.11–2.32 Å", 1.27], [13.5, 3.1, 0.4, "4 O at 2.02–2.04 Å", 0.14, "between the dislocations"]]}, "structures_in_r²SCAN": {"about": "Of the main states. Atoms are given in Å from the guest, with z along the line, and at the core y normal to {1-100}. The crystal's nearest neighbours are 1.97 Å apart. A Löwdin charge depends on its basis, and suits only a comparison of the two places.", "clean_core": {"period_ang": 5.21, "in_5.21_ang_of_line": {"rings_of_3_4_5_or_7_atoms": {}, "atoms_without_their_four_usual_neighbours": {"O bonded to 3 Zn": 1, "Zn bonded to 3 O": 1}}, "shortest_and_longest_bonds_ang": {"Zn–O": [1.86, 2.1]}, "least_and_greatest_bond_angle_deg": [86, 135]}, "at_the_core": {"ang_from_the_core's_middle": 2.1, "side": "away from the extra half-plane (stretched)", "clean_site's_Voronoi_volume_percent_over_the_crystal's": 3.1, "clean_site's_neighbours": {"O": 4}, "electron's_potential_energy_at_the_clean_site_over_the_far_atoms'_eV": -0.17, "nearest_atoms": "5 O at 2.03–2.12 Å", "ang_off_its_site": 0.19, "host_atoms_that_moved_over_0.3_bonds": 0, "Lowdin_charge_e": 1.56, "moment_added_to_the_cell_muB": 0.0, "charge_correction_eV": 0.21, "atoms": ["Sn 0.00 0.00 0.00", "O 0.19 0.06 2.02", "O -1.68 1.13 -0.45", "O 1.66 1.15 -0.50", "O 1.24 -1.59 -0.52", "O -1.35 -1.56 -0.47", "O -0.03 0.01 -2.93", "Zn -0.06 -2.99 0.11", "Zn 1.27 -1.66 -2.51", "Zn -1.40 -1.71 -2.45", "Zn -1.83 1.14 -2.51", "Zn 1.79 1.18 -2.54", "Zn 1.23 -1.64 2.77", "Zn 1.70 3.10 0.13", "Zn 1.83 1.20 2.78", "Zn -1.74 3.08 0.14"]}, "in_the_perfect_crystal": {"nearest_atoms": "4 O at 1.97–1.99 Å", "ang_off_its_site": 0.04, "host_atoms_that_moved_over_0.3_bonds": 0, "Lowdin_charge_e": 1.56, "moment_added_to_the_cell_muB": 0.0, "charge_correction_eV": 0.23, "atoms": ["Sn 0.00 0.00 0.00", "O -1.63 -0.94 -0.60", "O 1.63 -0.94 -0.60", "O 0.00 1.88 -0.60", "O 0.00 0.00 1.99", "O 0.00 0.00 -3.10", "Zn 1.67 -0.97 -2.68", "Zn -1.67 -0.97 -2.68", "Zn 0.00 1.93 -2.68", "Zn 1.70 -0.98 2.71", "Zn -1.70 -0.98 2.71", "Zn 0.00 1.96 2.71", "Zn -1.70 2.89 0.04", "Zn 1.66 -2.92 0.04", "Zn -3.36 0.03 0.04", "Zn 3.36 0.03 0.04", "Zn -1.66 -2.92 0.04", "Zn 1.70 2.90 0.04"]}}, "run_times": ["r²SCAN relaxation of the host alone in the dipole's cell, with a search for lower electronic states, in our DFT code (680 atoms): 58 s on one H100.", "a search of a defect's sites and shapes, with the learned potential PET-MAD, 2 runs (672 to 680 atoms): 318 to 638 s each on 16 vCPUs (AMD EPYC).", "r²SCAN relaxation of the defect in the dipole's cell, with a search for lower electronic states, in our DFT code, 21 runs (680 atoms): 41 to 121 s each on one H100.", "relaxations with a learned potential, and not DFT, 8 runs (672 to 680 atoms): 6 to 19 s each on one shared H100.", "r²SCAN relaxation of the host after the guest has left, in the dipole's cell, with a search for lower electronic states, in our DFT code (680 atoms): 49 s on one H100.", "HSE06 single point of the defect in the dipole's cell, with a search for lower electronic states, in our DFT code, 2 runs (680 atoms): 88 to 93 s each on one H100.", "HSE06 single point of the host alone in the dipole's cell, with a search for lower electronic states, in our DFT code (680 atoms): 89 s on one H100.", "r²SCAN relaxation of carriers that the clean core traps, in the dipole's cell, with a search for lower electronic states, in our DFT code, 9 runs (680 atoms): 41 to 124 s each on one H100.", "dielectric-dependent r²SCAN hybrid single point of the defect in the dipole's cell, with a search for lower electronic states, in our DFT code (680 atoms): 115 s on one H100.", "dielectric-dependent r²SCAN hybrid single point of the host alone in the dipole's cell, with a search for lower electronic states, in our DFT code (680 atoms): 114 s on one H100.", "r²SCAN relaxation of the host alone in the perfect supercell, with a search for lower electronic states, in our DFT code (672 atoms): 620 s on 32 vCPUs (AMD EPYC).", "r²SCAN relaxation of the defect in the perfect supercell, with a search for lower electronic states, in our DFT code, 8 runs (672 atoms): 39 to 77 s each on one H100.", "HSE06 single point of the defect in the perfect supercell, with a search for lower electronic states, in our DFT code, 3 runs (672 atoms): 84 to 196 s each on one H100.", "HSE06 single point of the host alone in the perfect supercell, with a search for lower electronic states, in our DFT code (672 atoms): 86 s on one H200.", "dielectric-dependent r²SCAN hybrid single point of the defect in the perfect supercell, with a search for lower electronic states, in our DFT code (672 atoms): 108 s on one H100.", "dielectric-dependent r²SCAN hybrid single point of the host alone in the perfect supercell, with a search for lower electronic states, in our DFT code (672 atoms): 106 s on one H200."]}